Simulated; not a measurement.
{"formula": "YSc5Ga6", "space_group": "Immm", "property": "relaxed structure and formation energy", "method": {"name": "r²SCAN", "program": "dft", "known_error": "On alloys and other crystals with few anions or none in our tests, it missed measured formation enthalpies by 0.05 eV per atom and volumes by 1.5% on average. Its competing phases and elements may have used any of our builds. Put on one zero, their energies agreed within 0.13 meV per atom in nine of ten, but about one magnetic run in fifty ended in another state."}, "notes": ["A learned potential took the relaxation's first steps, and DFT finished it. No distortion of lower symmetry was looked for, except any that an order of spins or orbitals brings, so the crystal may be unstable against one.", "The hull is built from a list of measured and predicted phases of these elements, in the same method. Most of those were relaxed by a learned potential and then loosely by DFT, which in a few left the potential's cell as it was.", "In our tests the cohesive energies of 22 transition metals missed by 0.4 eV per atom on average, and a compound carries its elements' errors in proportion.", "The states at the Fermi level are averaged over about 0.1 eV.", "A label such as Sc1 counts that element's sites, in the structure's order.", "The formation energy is relative to hcp Y (ferromagnetic in r²SCAN, unlike the real metal; the moments lower that metal by about 40 meV per Y atom), hcp Sc (ferromagnetic in r²SCAN, unlike the real metal; the moments lower that metal by about 40 meV per Sc atom) and α-Ga.", "Our list of phases has no other structure of this formula, so none was compared."], "structure": {"cell": {"a": 4.794, "b": 6.717, "c": 14.374}, "sites": [["Y", "2a", 0, 0, 0], ["Sc", "2d", 0.5, 0, 0.5], ["Sc", "4i", 0, 0, 0.3311], ["Sc", "4j", 0.5, 0, 0.163], ["Ga", "4h", 0, 0.2328, 0.5], ["Ga", "8l", 0, 0.2582, 0.1709]], "relaxed_in": "r²SCAN", "before_relaxation": {"source": "a calculated one from the Alexandria database", "space_group": "Immm", "cell": {"a": 4.818, "b": 6.743, "c": 14.463}, "sites": [["Y", "2a", 0, 0, 0], ["Sc", "2d", 0.5, 0, 0.5], ["Sc", "4i", 0, 0, 0.3311], ["Sc", "4j", 0.5, 0, 0.1633], ["Ga", "4h", 0, 0.2336, 0.5], ["Ga", "8l", 0, 0.258, 0.1706]]}}, "values": {"formation_energy_eV_per_atom": -0.623, "energy_above_hull_meV_per_atom": 77, "cohesive_energy_eV_per_atom": 4.06, "band_gap_eV": 0.0, "states_at_fermi_level_per_eV_per_atom": 0.43, "unenhanced_sommerfeld_coefficient_mJ_per_K2_per_mol_of_atoms": 1.01, "density_g_per_cm3": 5.25, "volume_Å3_per_atom": 19.29, "magnetic_order": "none", "dimensions_of_bonding": 3, "is_polar": false, "nearest_neighbours_Å": {"Sc–Ga": 2.86, "Y–Ga": 2.99}, "neighbours": {"Y": "8 Ga (4 at 2.99 and 4 at 3.01 Å) and 6 Sc (4 at 3.35 and 2 at 3.36 Å)", "Sc1": "8 Ga (4 at 2.86 and 4 at 2.94 Å), 2 Y at 3.36 Å and 4 Sc at 3.41 Å", "Sc2": "8 Ga (2 at 2.88, 2 at 2.89 and 4 at 2.90 Å) and 6 Sc (2 at 3.36, 2 at 3.40 and 2 at 3.41 Å)", "Sc3": "8 Ga (2 at 2.89, 2 at 2.95 and 4 at 2.96 Å), 2 Y at 3.35 Å and 4 Sc (2 at 3.36 and 2 at 3.40 Å)", "Ga1": "6 Sc (2 at 2.86, 2 at 2.89 and 2 at 2.95 Å), 2 Y at 2.99 Å and 1 Ga at 3.13 Å", "Ga2": "7 Sc at 2.88 to 2.96 Å, 1 Y at 3.01 Å and 3 Ga (1 at 3.25 and 2 at 3.31 Å)"}, "lowest_mixture_of_other_formulas": [{"formula": "ScGa", "space_group": "Cmcm", "share_of_atoms": 0.667, "formation_energy_eV_per_atom": -0.683, "structure_is_from": "the Materials Project"}, {"formula": "Y2Sc3Ga4", "space_group": "P2_1/c", "share_of_atoms": 0.25, "formation_energy_eV_per_atom": -0.721, "structure_is_from": "Alexandria"}, {"formula": "YGa2", "space_group": "P6/mmm", "share_of_atoms": 0.083, "formation_energy_eV_per_atom": -0.773, "structure_is_from": "the Materials Project"}], "energy_above_that_mixture_meV_per_atom": 77}, "notes_on_the_results": {"notes": ["No lower state came from starting with parallel or opposed spins."]}, "run_times": {"relaxation_and_ground_state": ["The learned potential PET-MAD, first guess at the structure, which DFT may not use (12 atoms): 16 s on 4 vCPUs (AMD EPYC).", "r²SCAN single point, 10 runs (12 atoms): from 13 s (144 k-points, light settings) to 35 s (144 k-points, spin-polarised, light settings) on 4 vCPUs (AMD EPYC), summing to 3.8 min.", "r²SCAN single point, 2 runs: 10 s (12 atoms, 432 k-points) and 22 s (24 atoms, 72 k-points, spin-polarised, light settings) on 16 vCPUs (AMD EPYC).", "r²SCAN relaxation (12 atoms, 160 k-points, 4 steps): 10 s on 16 vCPUs (AMD EPYC).", "r²SCAN single point with band energies (12 atoms, 192 k-points, bands at 175 k-points): 9 s on 16 vCPUs (AMD EPYC).", "Together these used 30 vCPU-minutes."]}}